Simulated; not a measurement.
{"molecule": "YF2", "what": "The cross section and rate for the ionisation of yttrium difluoride by electrons, with its polarisability, in the gas", "formula": "F2Y", "about": "Each species is calculated as one molecule in vacuum, in its lowest form found. Molecules are chosen to fill series, and some have never been made.", "series": ["The ions of MF2, in the gas", "The ions of YX2, in the gas", "The ions of YFₙ, in the gas"], "method": {"structure": "The lowest form found of the neutral, a doublet, from starts that the learned potential OrbMol-v2 proposed. It was relaxed in ωB97X-D3(BJ), in PySCF.", "cross_section": "The binary-encounter-Bethe (BEB) model of Kim and Rudd (Phys. Rev. A 50, 3954), a formula with no fitted constant, on the binding and kinetic energies of Hartree–Fock orbitals from PySCF 2.15.1. Those are in def2-TZVP. The level with the largest share (98%) of the orbital that ωB97X-D3(BJ)'s ion lacks is moved to ωB97M-V's vertical ionisation energy, as is any that lies above that, and the others keep Hartree–Fock's energies, which are often too deep. The rates depend strongly on those levels, so they're rougher than the peak. It's the total over all the ions that a collision gives, but leaves out excitation followed by autoionisation. Orbitals of like energies are listed together. Atoms beyond Ne have that basis uncontracted, and SBKJC core potentials, after Huo and Kim (Chem. Phys. Lett. 319, 576). Ionisation from those cores is left out.", "on_G₀W₀'s_levels": "The same sum, on ωB97X-D3(BJ)'s orbitals in that basis, with their binding energies from PySCF's G₀W₀ (density-fitted, by analytic continuation), and with no level moved. Each estimates a band of the photoelectron spectrum, without spin–orbit coupling, though beyond about 20 eV a real band often breaks up into satellites. Levels that DFT puts deeper than 40 eV only keep DFT's energies, and are marked so. A level's make-up is Löwdin's, in the free atoms' orbitals. Each spin has levels of its own, which only roughly stand for the ion's multiplets.", "dipole_and_polarisability": "ωB97M-V without its VV10 term, in PySCF, with all electrons in x2c-TZVPPall and diffuse functions. The polarisability is the electronic part alone, from the dipole in small static fields."}, "checks_against_measurements": ["On 1 measured peak cross section of a transition metal's compound, BEB on Hartree–Fock's levels is off by 0.30 Å² (2.0%), but that is too few to judge. BEB on G₀W₀'s levels is off by 9.7%.", "The rates, and the cross sections away from the peak, aren't checked.", "On 23 measured first photoelectron bands of transition metals' compounds (mostly closed shells), G₀W₀ is off by a mean of 0.25 eV (2.6%) and at most 0.7 eV, which passes the limit of 5% that was set beforehand. Their deeper levels aren't checked.", "On 16 measured polarisabilities (of hydrides, halides, three metallocenes and OsO4), ωB97M-V is off by a mean of 0.31 Å³ (3.6%), which passes the limit of 6% that was set beforehand, as do its trends. It had no case like this one, so this counts as unchecked."], "vertical_ionisation_energy_eV": {"ωB97M-V": 6.5, "PBE0-D3(BJ)": 6.62, "r²SCAN-D4": 6.52, "B2GP-PLYP-D3(BJ)": 6.6, "CCSD(T)": 6.58}, "Hartree–Fock_orbitals_[binding_eV,kinetic_eV,electrons]": [[6.5, 9.3, 1, "moved to the ionisation energy"], [16.1, 81.2, 6], [16.5, 79.3, 4], [16.9, 79.9, 2], [35.4, 56.3, 2], [36.1, 47.2, 2], [36.8, 36.7, 2], [41.8, 91.8, 4], [62.1, 24.5, 2], [713.8, 1013.4, 4]], "BEB_cross_section_Å²": {"8 eV": 0.546, "10 eV": 1.18, "12 eV": 1.66, "15 eV": 2.13, "20 eV": 3.04, "30 eV": 4.43, "50 eV": 5.64, "70 eV": 6.07, "100 eV": 6.11, "200 eV": 5.22, "500 eV": 3.3, "1000 eV": 2.07}, "its_peak": {"eV": 86, "Å²": 6.14}, "BEB_rate_coefficient_for_Maxwellian_electrons_m³_per_s": {"kT = 2 eV": {"value": 1.2e-15, "with_the_methods'_highest_and_lowest_ionisation_energies": [1.1e-15, 1.2e-15]}, "kT = 3 eV": {"value": 4.7e-15, "with_the_methods'_highest_and_lowest_ionisation_energies": [4.4e-15, 4.7e-15]}, "kT = 5 eV": {"value": 1.6e-14, "with_the_methods'_highest_and_lowest_ionisation_energies": [1.6e-14, 1.6e-14]}, "kT = 10 eV": {"value": 5.4e-14, "with_the_methods'_highest_and_lowest_ionisation_energies": [5.3e-14, 5.4e-14]}}, "on_G₀W₀'s_levels": {"G₀W₀_levels_[binding_eV,kinetic_eV,electrons,make-up]": [[6.6, 11.2, 1, "70% Y 5s"], [13.9, 82.7, 4, "97% F 2p"], [14.1, 80.2, 4, "92% F 2p"], [14.6, 80.1, 4, "90% F 2p"], [31.8, 76.5, 2, "52% Y 4p, 43% F 2s"], [32.8, 72.9, 2, "54% Y 4p, 41% F 2s"], [33.9, 36.5, 2, "100% Y 4p"], [36.0, 70.7, 3, "51% F 2s, 44% Y 4p"], [36.5, 68.0, 1, "50% F 2s, 45% Y 4p"], [54.9, 24.5, 2, "99% Y 4s", "DFT's"], [672.3, 1012.9, 4, "100% F 1s", "DFT's"]], "BEB_cross_section_Å²": {"8 eV": 0.444, "10 eV": 1.02, "12 eV": 1.46, "15 eV": 2.06, "20 eV": 3.42, "30 eV": 5.05, "50 eV": 6.56, "70 eV": 7.06, "100 eV": 7.09, "200 eV": 6.02, "500 eV": 3.78, "1000 eV": 2.36}, "its_peak": {"eV": 86, "Å²": 7.14}, "BEB_rate_coefficient_for_Maxwellian_electrons_m³_per_s": {"kT = 2 eV": 1.1e-15, "kT = 3 eV": 4.4e-15, "kT = 5 eV": 1.7e-14, "kT = 10 eV": 6e-14}, "agreement": "Its first level, at 6.62 eV, is 2% above ωB97M-V's vertical ionisation energy. Its peak is 16% above that on Hartree–Fock's levels, and its rate at kT = 3 eV is 8% below theirs."}, "in_ωB97M-V": {"dipole_moment_D": 2.86, "mean_polarisability_Å³": 14.4}, "atoms_in_ωB97X-D3(BJ)_Å": "Y 0.000 0.000 0.000; F -1.847 -0.515 0.484; F 0.980 -1.227 -1.203", "run_times": ["ωB97X-D3(BJ) relaxations of a neutral species, with its vibrations, and its single points in four functionals and with spin–orbit coupling, and its ions at that structure, its Hartree–Fock orbitals and its dipole in small fields, in PySCF (3 atoms): 170 s on 4 vCPUs (AMD EPYC).", "ωB97X-D3(BJ) single points of a neutral and its cation, with the neutral's Hartree–Fock orbitals and G0W0 levels, in PySCF (3 atoms): 19 s on 4 vCPUs (AMD EPYC)."]}